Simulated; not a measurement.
{"material": "amorphous SiO₂/largely crystalline HfO₂ with an oxide layer of 75% P and 25% Pa", "family": "dipole layers between amorphous silica and largely crystalline hafnia", "design": {"dopant": "P", "codopant": "Pa", "share": 25}, "added_cations_1e14_per_cm2": {"P": 5.44, "Pa": 1.81}, "method": "Learned potentials made this structure. NEP89 quenched the two films, and PET-MAD relaxed them, and then, with every mass set to 25 u, melted the middle of the stack at 5000 K, held it at 3200 K for 4.5 ps, cooled it to 1400 K in 9 ps and then to 100 K, and relaxed it. r²SCAN at 500 eV (PAW, Γ point, dipole correction) then relaxed it for up to 12 steps, towards 0.12 eV/Å. Atoms tagged 0 stayed where the potentials put them, and those tagged 2 moved as one body. The undoped stacks' and crystalline oxides' values were calculated beforehand in the DFT code, with the same PAW files. A threshold shift is the vacuum step of a blank, which is the same stack with a layer of HfO₂, less this stack's. In trials with P alone, no chain of bonds joined the silica to the hafnia in 3 of 16 cells. The shift of such a cell is that of two separate faces with the oxide between them, and not of a bonded gate stack.", "check_against_measurements": "This method missed its check: for six elements, differences between mean shifts were 0.32 V off, where 0.25 was allowed and predicting no change gives 0.44. That supports a large change's direction, and not its size. The other quantities are unchecked. No measured shift was compared for P. No measured shift was compared for Pa.", "limits": "There is no silicon channel, gate metal or fixed charge, and the layer was put at the interface by hand. The potentials have no explicit long-range electrostatics. PET-MAD's energies favour large dipoles more than r²SCAN's do, so it probably exaggerates differences between layers. The slab's free faces can set its gap. The melt's height is fixed by an assumed volume for each oxide, which the added thickness mostly repeats.", "note": "This is one small glass. Its step scatters from glass to glass by 0.6 to 1.2 V, depending on the layer, so only the mean of many is a prediction. A state's shares are as the DFT code divides it among the atoms, and another division would give other shares.", "zero_of_the_shifts": "The blank only adds HfO₂ to HfO₂, which should shift nothing, yet its vacuum step lies 0.26 ± 0.05 V from that of the stack with no layer, for an unknown cause. So the zero of these shifts is unsure by about that much, and those from the blank were mostly more negative than the measured ones.", "threshold_shift_of_all_cells_V": {"mean": -0.594, "standard_error": 0.094, "cells": 126, "mean_from_the_stack_with_no_layer": -0.326}, "r2SCAN": {"vacuum_step_hafnia_less_silica_eV": -0.738, "slab_gap_eV": 2.37, "highest_filled_state_shares": {"O": 0.96, "Si": 0.0, "Hf": 0.04, "P": 0.0, "Pa": 0.0}, "lowest_empty_state_shares": {"O": 0.09, "Si": 0.0, "Hf": 0.01, "P": 0.0, "Pa": 0.9}, "threshold_shift_V": -0.552, "largest_force_left_eV_per_angstrom": 0.112, "dopants": {"P": {"effective_coordination_number": 3.97, "oxygen_bond_angstrom": 1.531, "share_of_its_oxygens_on_Si": 0.17, "share_of_its_oxygens_on_Hf": 0.62}, "Pa": {"effective_coordination_number": 6.08, "oxygen_bond_angstrom": 2.205, "share_of_its_oxygens_on_Si": 0.15, "share_of_its_oxygens_on_Hf": 0.46}}, "Si_O_Si_bridges": 45, "oxygens_on_one_Si": 6, "O_O_bonds": 0}, "structure_from_the_learned_potentials": {"cell_angstrom": [10.5, 10.5, 30.0], "elements": "O Si O Si O O O Si Si Si Si O O O O O O O Si O O O O O O O O Si Si O O O Si Si Si Si O O O O O Si O Si Si O O Si O O O Si Si Si O O Si O O O O O O O O O O Si Si O O Si O O O Hf Hf O O O O Hf Hf O O Hf O O O Hf Hf O Hf O O O O O O Hf Hf Hf O Hf Hf O O O O O O O O O Hf Hf Hf O O O O Hf Hf O O O Hf O O Hf O Hf Hf O Hf O O O O Hf O O O O O O O P P O O O P O O P O O O O Pa O O Pa O O O O P O O P", "tags": "0001110010001000011100110010001011000011000011100001111111001111101111101221112211222212211111211122221112111111111222212222221111212121221222221111111111111111111111111111", "positions_angstrom": [[5.39, 8.342, 5.683], [2.246, 3.444, 5.767], [2.34, 6.485, 7.751], [2.288, 8.867, 11.393], [9.045, 5.442, 10.431], [6.364, 9.92, 12.994], [1.194, 2.421, 5.049], [0.856, 8.887, 6.265], [7.614, 4.945, 9.899], [4.861, 2.137, 6.381], [2.404, 6.354, 6.122], [0.125, 1.775, 7.374], [9.739, 9.176, 10.032], [1.341, 10.381, 5.828], [5.27, 7.155, 7.999], [6.27, 3.005, 6.393], [5.158, 4.375, 8.242], [3.27, 3.835, 9.906], [1.631, 1.184, 10.912], [7.221, 7.51, 12.43], [3.773, 2.955, 5.474], [7.704, 4.504, 8.277], [8.848, 9.819, 12.499], [3.28, 4.508, 12.544], [3.962, 6.274, 5.753], [1.108, 8.76, 7.863], [2.432, 7.968, 10.054], [6.443, 4.4, 7.246], [5.823, 9.786, 6.297], [7.312, 9.922, 5.708], [7.415, 10.22, 10.317], [1.628, 7.661, 5.527], [4.245, 3.666, 13.502], [6.36, 2.623, 11.432], [0.986, 2.712, 8.354], [5.941, 8.342, 8.854], [6.418, 5.698, 6.254], [5.719, 9.681, 7.925], [2.616, 10.413, 11.038], [0.79, 8.748, 12.017], [4.353, 1.982, 7.933], [0.433, 1.247, 5.871], [5.031, 0.62, 5.823], [8.786, 10.09, 6.26], [10.115, 9.717, 11.512], [5.434, 8.281, 10.406], [3.205, 8.511, 12.659], [1.553, 7.498, 8.764], [9.752, 8.802, 5.998], [9.444, 0.815, 5.409], [1.853, 4.984, 5.432], [2.433, 3.949, 11.298], [0.05, 5.208, 9.958], [6.019, 7.13, 11.448], [0.156, 0.738, 11.375], [2.06, 2.451, 11.803], [7.429, 10.462, 11.943], [5.354, 2.316, 10.2], [0.121, 3.906, 9.002], [8.699, 10.322, 7.876], [7.572, 8.134, 8.83], [6.442, 5.97, 10.383], [5.416, 2.992, 12.688], [0.323, 6.619, 9.256], [1.646, 1.691, 9.394], [2.088, 3.343, 7.366], [1.157, 4.924, 11.117], [8.381, 9.487, 9.221], [4.497, 3.129, 9.078], [7.364, 3.695, 10.85], [7.38, 1.552, 12.022], [5.295, 6.881, 6.397], [8.566, 5.611, 20.167], [7.771, 0.581, 24.947], [7.442, 9.331, 23.133], [6.511, 5.994, 20.439], [9.794, 7.3, 19.806], [0.962, 7.657, 20.987], [10.211, 0.586, 24.896], [4.914, 9.338, 22.937], [2.84, 5.079, 18.158], [4.588, 4.108, 18.432], [1.08, 4.081, 23.422], [2.52, 4.08, 24.948], [4.961, 7.586, 24.895], [8.916, 5.831, 24.522], [9.588, 3.388, 18.223], [7.77, 4.081, 24.951], [2.193, 2.331, 23.134], [2.621, 2.122, 20.915], [8.54, 10.257, 20.14], [6.441, 0.383, 21.089], [7.881, 3.826, 17.208], [7.818, 10.326, 18.283], [2.52, 0.58, 24.948], [1.386, 2.427, 19.286], [10.325, 9.695, 19.62], [6.645, 3.618, 18.85], [7.443, 2.332, 23.135], [3.665, 5.83, 24.523], [3.666, 9.33, 24.522], [6.33, 4.083, 23.423], [3.354, 8.123, 20.563], [2.501, 6.377, 19.839], [1.01, 1.2, 17.776], [2.192, 9.331, 23.134], [4.532, 5.517, 19.931], [6.014, 7.635, 21.345], [7.661, 1.874, 16.942], [4.404, 2.673, 19.878], [8.271, 8.357, 20.494], [6.526, 4.127, 21.366], [2.127, 10.316, 18.418], [5.315, 8.966, 18.78], [6.478, 2.396, 20.51], [1.079, 0.581, 23.423], [8.916, 2.332, 24.524], [10.211, 4.086, 24.892], [10.165, 2.338, 22.938], [1.451, 3.841, 21.323], [7.771, 7.581, 24.948], [1.08, 7.581, 23.42], [8.916, 9.331, 24.523], [2.52, 7.58, 24.946], [10.164, 9.34, 22.936], [10.164, 5.84, 22.937], [4.97, 9.303, 20.76], [4.388, 7.194, 17.181], [1.212, 0.702, 21.314], [1.814, 9.532, 20.245], [2.193, 5.83, 23.134], [2.527, 6.404, 16.628], [6.33, 7.581, 23.422], [8.486, 1.94, 20.338], [6.329, 0.581, 23.422], [0.547, 5.531, 19.597], [7.443, 5.83, 23.136], [10.211, 7.586, 24.893], [3.555, 0.248, 20.751], [3.665, 2.33, 24.524], [4.915, 2.337, 22.94], [4.96, 4.085, 24.895], [4.961, 0.583, 24.894], [4.914, 5.84, 22.938], [4.914, 4.688, 14.559], [1.697, 2.047, 16.104], [9.801, 0.573, 17.021], [8.266, 0.473, 16.94], [5.654, 7.839, 17.771], [4.93, 8.374, 14.416], [3.057, 6.804, 14.518], [9.541, 7.586, 17.838], [9.618, 6.834, 16.499], [4.767, 6.697, 12.492], [8.834, 5.529, 16.675], [3.986, 7.544, 13.585], [6.477, 6.786, 18.568], [9.063, 7.673, 15.351], [3.447, 2.6, 14.46], [1.969, 7.465, 18.338], [10.059, 3.78, 20.17], [3.886, 2.841, 16.939], [6.694, 6.3, 14.881], [7.159, 8.465, 14.464], [2.365, 4.465, 15.712], [5.896, 4.828, 16.818], [0.581, 6.533, 16.165], [6.503, 8.387, 16.654], [6.241, 4.947, 15.295], [7.875, 10.302, 15.656], [7.296, 3.864, 15.15], [2.834, 3.04, 15.844]]}, "structure_after_r2SCAN": {"cell_angstrom": [10.5, 10.5, 30.0], "elements": "O Si O Si O O O Si Si Si Si O O O O O O O Si O O O O O O O O Si Si O O O Si Si Si Si O O O O O Si O Si Si O O Si O O O Si Si Si O O Si O O O O O O O O O O Si Si O O Si O O O Hf Hf O O O O Hf Hf O O Hf O O O Hf Hf O Hf O O O O O O Hf Hf Hf O Hf Hf O O O O O O O O O Hf Hf Hf O O O O Hf Hf O O O Hf O O Hf O Hf Hf O Hf O O O O Hf O O O O O O O P P O O O P O O P O O O O Pa O O Pa O O O O P O O P", "tags": "0001110010001000011100110010001011000011000011100001111111001111101111101221112211222212211111211122221112111111111222212222221111212121221222221111111111111111111111111111", "positions_angstrom": [[5.39, 8.342, 5.683], [2.246, 3.444, 5.767], [2.34, 6.485, 7.751], [2.359, 8.866, 11.389], [9.069, 5.46, 10.438], [6.416, 9.764, 12.9], [1.194, 2.421, 5.049], [0.856, 8.887, 6.265], [7.679, 4.882, 9.889], [4.861, 2.137, 6.381], [2.404, 6.354, 6.122], [0.125, 1.775, 7.374], [9.767, 9.134, 10.018], [1.341, 10.381, 5.828], [5.27, 7.155, 7.999], [6.27, 3.005, 6.393], [5.158, 4.375, 8.242], [3.307, 3.816, 9.934], [1.659, 1.184, 10.909], [7.371, 7.427, 12.259], [3.773, 2.955, 5.474], [7.704, 4.504, 8.277], [8.889, 9.778, 12.466], [3.299, 4.517, 12.566], [3.962, 6.274, 5.753], [1.108, 8.76, 7.863], [2.458, 7.977, 10.036], [6.443, 4.4, 7.246], [5.823, 9.786, 6.297], [7.312, 9.922, 5.708], [7.46, 10.233, 10.285], [1.628, 7.661, 5.527], [4.357, 3.712, 13.456], [6.45, 2.612, 11.375], [0.986, 2.712, 8.354], [5.941, 8.342, 8.854], [6.418, 5.698, 6.254], [5.719, 9.681, 7.925], [2.662, 10.422, 11.047], [0.86, 8.744, 12.014], [4.353, 1.982, 7.933], [0.433, 1.247, 5.871], [5.031, 0.62, 5.823], [8.786, 10.09, 6.26], [10.168, 9.684, 11.488], [5.469, 8.223, 10.399], [3.329, 8.479, 12.614], [1.553, 7.498, 8.764], [9.752, 8.802, 5.998], [9.444, 0.815, 5.409], [1.853, 4.984, 5.432], [2.46, 3.945, 11.32], [0.074, 5.204, 9.969], [6.103, 7.048, 11.376], [0.184, 0.71, 11.344], [2.067, 2.448, 11.809], [7.458, 10.421, 11.909], [5.421, 2.309, 10.163], [0.121, 3.906, 9.002], [8.699, 10.322, 7.876], [7.575, 8.125, 8.823], [6.441, 5.823, 10.367], [5.549, 3.2, 12.563], [0.336, 6.615, 9.263], [1.662, 1.696, 9.392], [2.088, 3.343, 7.366], [1.187, 4.92, 11.116], [8.412, 9.463, 9.208], [4.52, 3.123, 9.081], [7.567, 3.544, 10.744], [7.341, 1.495, 12.078], [5.295, 6.881, 6.397], [8.99, 5.457, 19.901], [8.323, 0.463, 24.711], [7.995, 9.213, 22.898], [6.927, 5.848, 20.26], [10.256, 7.01, 19.507], [1.388, 7.579, 20.718], [10.764, 0.468, 24.66], [5.467, 9.219, 22.702], [3.254, 4.982, 18.032], [4.996, 3.971, 18.224], [1.633, 3.963, 23.187], [3.072, 3.962, 24.713], [5.514, 7.467, 24.66], [9.469, 5.713, 24.287], [9.954, 3.299, 18.028], [8.323, 3.963, 24.715], [2.746, 2.213, 22.899], [3.057, 1.996, 20.67], [8.966, 10.227, 19.764], [6.949, 0.236, 20.805], [8.284, 3.682, 16.923], [8.266, 10.33, 17.901], [3.073, 0.462, 24.713], [1.743, 2.222, 19.091], [10.846, 10.177, 19.188], [7.043, 3.306, 18.535], [7.995, 2.214, 22.9], [4.218, 5.712, 24.288], [4.219, 9.211, 24.287], [6.883, 3.964, 23.188], [3.843, 7.96, 20.329], [2.934, 6.21, 19.706], [1.33, 0.81, 17.688], [2.745, 9.213, 22.898], [4.981, 5.361, 19.764], [6.641, 7.565, 21.09], [8.392, 1.794, 16.406], [4.829, 2.552, 19.686], [9.021, 8.354, 20.215], [7.029, 3.976, 21.119], [2.709, 10.113, 18.172], [5.797, 8.88, 18.58], [6.867, 2.254, 20.277], [1.632, 0.463, 23.187], [9.469, 2.213, 24.288], [10.764, 3.968, 24.657], [10.718, 2.22, 22.703], [1.978, 3.729, 21.08], [8.324, 7.463, 24.712], [1.633, 7.463, 23.185], [9.468, 9.213, 24.287], [3.073, 7.461, 24.711], [10.717, 9.222, 22.701], [10.717, 5.722, 22.702], [5.442, 9.176, 20.559], [4.705, 7.096, 17.107], [1.744, 0.537, 21.118], [2.313, 9.399, 19.996], [2.745, 5.712, 22.898], [2.81, 6.288, 16.513], [6.883, 7.463, 23.187], [8.921, 1.858, 20.106], [6.882, 0.462, 23.186], [0.989, 5.308, 19.424], [7.996, 5.712, 22.901], [10.764, 7.468, 24.658], [4.043, 0.1, 20.494], [4.218, 2.212, 24.289], [5.468, 2.219, 22.704], [5.513, 3.967, 24.66], [5.514, 0.464, 24.659], [5.467, 5.722, 22.703], [5.06, 4.672, 14.564], [1.978, 1.897, 16.07], [10.303, 0.176, 16.495], [8.786, 0.322, 16.514], [6.026, 7.703, 17.612], [5.119, 8.256, 14.36], [3.209, 6.744, 14.434], [9.834, 7.465, 17.591], [9.933, 6.738, 16.233], [4.877, 6.633, 12.433], [9.215, 5.39, 16.387], [4.132, 7.503, 13.521], [6.872, 6.661, 18.396], [9.324, 7.554, 15.098], [3.646, 2.538, 14.348], [2.205, 7.305, 18.229], [10.508, 3.56, 19.95], [4.211, 2.771, 16.773], [6.959, 6.18, 14.629], [7.368, 8.345, 14.288], [2.549, 4.34, 15.666], [6.294, 4.772, 16.674], [0.909, 6.508, 15.93], [6.844, 8.189, 16.434], [6.495, 4.853, 15.126], [8.157, 10.136, 15.326], [7.49, 3.741, 14.894], [3.056, 2.915, 15.767]]}, "run_times": ["melt and quench of 2 cells with the learned potential PET-MAD, 64 runs (172 atoms): 2,131 to 17,304 s each on 4 vCPUs (AMD EPYC, Intel Xeon).", "r²SCAN relaxation, 128 runs (172 atoms): 285 to 2,963 s each on 16 vCPUs (AMD EPYC, Intel Xeon).", "HSE06 single point, 4 runs (172 atoms): 396 to 627 s each on 16 vCPUs (AMD EPYC)."]}